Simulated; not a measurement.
{"formula": "Ba3FeRu2O9", "space_group": "P6_3/mmc", "property": "magnetic ground state among collinear orders", "method": {"name": "r²SCAN+U (U = 2.5 eV on Fe)", "program": "dft", "known_error": "On oxides and halides with a U in our tests, it told rightly whether a magnet has a net moment or is an antiferromagnet in 158 of 184, missed measured ordered moments by 0.3 μB on average, and gave an order to 10 of 11 that really have none. Its competing phases and elements may have used one too. Put on one zero, their energies agreed within 0.13 meV per atom in nine of ten, but about one magnetic run in fifty ended in another state."}, "notes": ["The moments are spins alone, and a site's is that within a sphere whose radius is about 0.4 of its atom's shortest bond. That holds only a third to three quarters of a 4d or 5d ion's spin.", "A label such as O2 counts that element's sites, in the structure's order."], "caution": "Some of these results are doubtful; see the notes after them.", "values": {"magnetic_order": "antiferromagnetic", "kind_of_order_is_decided_in_this_method": true, "net_moment_μB_per_formula_unit": 0.0, "site_moments_μB": {"Fe": [3.9, -3.9], "Ru": [1.3, -1.3], "O2": [0.25, -0.25]}, "list_of_orders": [{"order": "the ground state's order (spins opposed in all of the Ru–Ru pairs at 2.69 Å, none of the Fe–Ru pairs at 3.98 Å and all at 5.90 Å)", "energy_meV_per_magnetic_atom": -4.0}, {"order": "parallel spins", "energy_meV_per_magnetic_atom": 0}, {"order": "spins opposed in all of the Ru–Ru pairs at 2.69 Å, 1/3 of the Fe–Ru pairs at 3.98 Å and 2/3 at 5.90 Å", "energy_meV_per_magnetic_atom": 3.2}, {"order": "spins opposed in all of the Ru–Ru pairs at 2.69 Å, all of the Fe–Ru pairs at 3.98 Å and none at 5.90 Å", "energy_meV_per_magnetic_atom": 74}]}, "structure": {"cell": {"a": 5.74, "c": 14.146}, "sites": [["Ba", "2b", 0, 0, 0.25], ["Ba", "4f", "1/3", "2/3", 0.0897], ["Fe", "2a", 0, 0, 0], ["Ru", "4f", "1/3", "2/3", 0.6557], ["O", "6h", 0.5144, 0.0288, 0.25], ["O", "12k", 0.1689, 0.3378, 0.5813]], "relaxed_in": "r²SCAN+U (U = 2.5 eV on Fe)", "starting_structure": "a calculated one from the Materials Project"}, "ground_state": {"method": "r²SCAN+U", "program": "dft", "energy_above_hull_meV_per_atom": 0}, "notes_on_the_results": {"notes": ["By their coarse meshes of k-points, the list's energies can be several meV off.", "Spins are opposed in all of the Ru–Ru pairs at 2.67 Å. The spins form (001) layers 2.2 to 2.7 Å apart, three up and three down. The pairs that O bridges at over 140° are Fe–O–Ru at 3.98 Å (178°), all parallel.", "This is the lowest state found from 20 collinear starts. The list's distances and energies, per Fe or Ru atom, are from rougher runs with fewer k-points, on the structure relaxed from parallel spins. With the two compared states relaxed and with the full k-points, this state lies 9.0 meV per Fe or Ru atom below parallel spins. The list leaves out further states, from +5.9 up.", "The Ru ions lie on a symmetry axis and, by a rough count from the net moment, may have their d level partly filled, and no run started from a Jahn–Teller distortion that alternates from ion to ion. So r²SCAN+U could have missed a gap that needs such a distortion, or an order of the orbitals or charges.", "The electrons with a U may settle in several states, and this is the lowest that a search found in this cell.", "The ground state's Fermi level lies about 0.2 eV above a gap of about 0.6 eV, with 2 electrons between them for every 30 atoms.", "The crystal comes out as a metal with its U, which suits insulators: a U favours moments, and an order of charges or orbitals that would open a gap can be missed.", "The ground state leaves out spin–orbit coupling, which is strong on Ru, and can change or remove the moments, and with them the order and any gap."]}}